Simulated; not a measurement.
{"formula": "CdSnAs2", "space_group": "I-42d", "property": "relaxed structure and ground state", "method": {"name": "PBEsol", "program": "dft", "in_general": "The crystal is relaxed with density functional theory in a plane-wave PAW code, using PBEsol, a GGA functional, with spin. DFT starts from a learned potential's guess (PET-MAD or PET-OMat) where that lies near the starting structure, and from the starting structure too where the guess goes far. A few collinear magnetic orders are tried wherever a moment survives, and the relaxation keeps the starting symmetry unless such an order lowers it. All this is at 0 K, for perfectly ordered crystals, without zero-point energy, spin–orbit coupling, a Hubbard U or long-range dispersion forces."}, "structure": {"cell": {"a": 6.109, "c": 11.988}, "sites": [["Cd", "4a", 0, 0, 0], ["Sn", "4b", 0, 0, 0.5], ["As", "8d", 0.2511, 0.25, 0.125]], "relaxed_in": "PBEsol", "starting_structure": "a calculated one from the Materials Project", "before_relaxation": {"space_group": "I-42d", "cell": {"a": 6.146, "c": 12.042}, "sites": [["Cd", "4a", 0, 0, 0], ["Sn", "4b", 0, 0, 0.5], ["As", "8d", 0.2546, 0.25, 0.125]]}}, "values": {"volume_Å3_per_atom": 27.96, "density_g_per_cm3": 5.66, "formation_energy_eV_per_atom": -0.085, "band_gap_eV": 0.0, "magnetic_order": "none"}, "notes_on_the_results": {"notes": ["Relaxed CdSnAs₂: space group I-42d, 8 atoms in the primitive cell, 27.96 Å³ per atom, 5.66 g/cm³", "Neighbours: Cd has 4 As at 2.63 Å [CdAs₄ tetrahedron]. Sn has 4 As at 2.62 Å [SnAs₄ tetrahedron]. As has 2 Sn at 2.62 Å and 2 Cd at 2.63 Å.", "Formation energy: −0.085 eV per atom, from hcp Cd (space group P6_3/mmc), white Sn (space group I4_1/amd; PBEsol puts this form 26 meV per atom lower than grey Sn) and grey As (space group R-3m).", "Magnetism: no moments survive from a start with parallel spins.", "Band gap (PBEsol): none, or under 0.05 eV, as the valence and conduction bands touch or nearly do. They are at most 0.01 eV apart, and the search goes no further. The density of states at the Fermi level, averaged over about 0.1 eV, is under 0.02 per eV per atom."]}, "run_times": {"this_calculation": ["PBEsol single point, 5 runs (8 atoms): from 4 s (75 k-points, light settings) to 18 s (36 k-points, spin-polarised) on 4 vCPUs, summing to 48 s.", "PBEsol relaxation (8 atoms, 75 k-points, 4 steps): 27 s on 4 vCPUs (Intel Xeon).", "PBEsol single point with band energies, 4 runs (8 atoms, 5×5×5 k-mesh): from 9 s (bands at 24 k-points) to 18 s (bands at 70 k-points) on 4 vCPUs (AMD EPYC), summing to 47 s.", "PBEsol single point with band energies (8 atoms, 5×5×5 k-mesh, bands at 302 k-points): 14 s on 16 vCPUs (AMD EPYC).", "Together these used 12 vCPU-minutes."]}}